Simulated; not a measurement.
{"formula": "Mg3Ag2Au2", "space_group": "C2/m", "property": "Mössbauer parameters", "of": {"nucleus": "197Au"}, "method": {"name": "r²SCAN", "program": "dft", "known_error": "Those of linear gold(I) were 11 to 38% too small, and those of square-planar gold(III) up to 1.9 mm/s off, most of all where the measured one is near zero."}, "notes": ["Spin–orbit coupling is left out, which can move the gradients at and beside Au. In our tests it moved some heavy elements' by next to nothing, and Bi's in Bi₂Se₃ by over half.", "The line was fitted to shifts from −1.47 to +2.45 mm/s, so one outside that range may be further off."], "values": {"sites": {"Au": {"isomer_shift_mm_per_s": null, "quadrupole_splitting_mm_per_s": -0.53, "Vzz_1e21_V_per_m2": -4.96, "asymmetry": 0.2, "Vzz_axis": "along its bonds to Ag and Mg"}}}, "structure": {"cell": {"a": 8.018, "b": 4.579, "c": 7.228, "beta": 110.82}, "sites": [["Mg", "2a", 0, 0, 0], ["Mg", "4i", 0.4211, 0, 0.2676], ["Ag", "4i", 0.1422, 0, 0.4281], ["Au", "4i", 0.2852, 0, 0.8511]], "relaxed_in": "r²SCAN", "starting_structure": "a calculated one from the Alexandria database"}, "ground_state": {"method": "r²SCAN", "program": "dft", "energy_above_hull_meV_per_atom": 40, "magnetic_order": "none"}, "notes_on_the_results": {"notes": ["The parameters are for atoms at rest. Velocities are for the γ ray of 77.3 keV. The splitting has the sign of eQVzz, for the ground level's tabulated quadrupole moment Q of +547 mb (Stone, IAEA, INDC(NDS)-0833, 2021).", "At Au the isomer shift comes out as +4.04 mm/s.", "At Au, a coarser mesh of k-points changes the quadrupole splitting by 0.06 mm/s.", "By Löwdin's projections in the DFT code, Au's d orbitals hold 9.83 electrons, and dxy + dx²−y² − (dxz + dyz)/2 − dz² is 0.00, with z along the axis of Vzz. These counts move charge from anions to cations, so they compare only between sites with like neighbours, and to about 0.03 electron. A positive imbalance makes Vzz more positive, but uneven p orbitals, which aren't counted, often outweigh it.", "The isomer shift is against a source in Pt, from the density at the nucleus by a straight line that is fitted to the measured shifts of 12 sites. It misses those by nearly a fifth of their range, so the shift isn't given as a value."]}, "run_times": {"this_property": ["r²SCAN single point with electric field gradients (7 atoms, 3,240 k-points): 57 s on 16 vCPUs (Intel Xeon).", "r²SCAN single point with electric field gradients on a coarser k-mesh as a check (7 atoms, 1,568 k-points): 1.9 min on 4 vCPUs (Intel Xeon).", "r²SCAN single point (7 atoms, 726 k-points): 11 s on 16 vCPUs (AMD EPYC).", "Together these used 26 vCPU-minutes."]}}